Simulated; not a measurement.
{"formula": "GaVO4", "space_group": "Pnc2", "property": "Raman spectrum", "method": {"name": "harmonic modes at Γ, from force constants, Born charges and Raman tensors by perturbation theory in r²SCAN, with Placzek's formula for a powder's areas at 532 nm and 300 K, off resonance", "program": "The DFT code, with our own scripts for the modes, their symmetries and their areas", "known_error": "In our tests on 40 insulators, half of 110 measured Raman lines were met within 1.4%, and nine in ten within 7%; the line of largest area was the one that is measured strongest in 8 of 10 crystals (whose spectra we took from memory), and no efficiency was set against a measured one."}, "notes": ["Strongest means of largest area. Widths aren't calculated, and a narrow line may stand taller.", "Only a few kinds of bond are examined in naming a mode's motion, so it may also stretch others.", "Polar modes are given at their transverse frequencies, with only the Raman area that is scattered within about 15 cm⁻¹ of those. Their longitudinal and oblique waves scatter at other frequencies, and are left out of the lines, the total and the shares.", "Stability away from Γ wasn't calculated.", "The remaining notes are on the crystal's structure and ground state.", "In our tests on thirteen oxides of pentavalent V, the gap in r²SCAN was from 13% narrower than the measured one to 30% wider, and more often wider."], "caution": "Some of these results are doubtful; see the notes after them.", "values": {"lines_allowed_by_symmetry": 33, "strongest_line_cm-1": 767, "strongest_line_percent_of_area": 25, "strongest_line_efficiency_1e-9_per_cm_per_sr": 1200, "total_efficiency_1e-9_per_cm_per_sr": 4900, "lines": [{"frequency_cm-1": 138, "symmetry": "B1", "area_percent_of_strongest": 12, "kinetic_energy_and_motion": "Ga 77%, V 18%"}, {"frequency_cm-1": 185, "symmetry": "B2", "area_percent_of_strongest": 13, "kinetic_energy_and_motion": "Ga 62%, O 26%"}, {"frequency_cm-1": 189, "symmetry": "A1", "area_percent_of_strongest": 7, "kinetic_energy_and_motion": "Ga 55%, V 29%, O 16%"}, {"frequency_cm-1": 195, "symmetry": "B2", "area_percent_of_strongest": 8, "kinetic_energy_and_motion": "Ga 62%, O 30%"}, {"frequency_cm-1": 221, "symmetry": "B1", "area_percent_of_strongest": 6, "kinetic_energy_and_motion": "O 66%, V 24%; shifts VO₄ groups"}, {"frequency_cm-1": 225, "symmetry": "B1", "area_percent_of_strongest": 4, "kinetic_energy_and_motion": "O 80%; turns VO₄ groups"}, {"frequency_cm-1": 230, "symmetry": "A2", "area_percent_of_strongest": 9, "kinetic_energy_and_motion": "Ga 91%"}, {"frequency_cm-1": 294, "symmetry": "B2", "area_percent_of_strongest": 30, "kinetic_energy_and_motion": "V 43%, O 41%, Ga 16%; shifts VO₄ groups"}, {"frequency_cm-1": 296, "symmetry": "A2", "area_percent_of_strongest": "<1", "kinetic_energy_and_motion": "V 59%, O 34%; shifts VO₄ groups"}, {"frequency_cm-1": 315, "symmetry": "A1", "area_percent_of_strongest": 20, "kinetic_energy_and_motion": "O 95%; turns VO₄ groups"}, {"frequency_cm-1": 317, "symmetry": "B1", "area_percent_of_strongest": 7, "kinetic_energy_and_motion": "O 83%; bends VO₄ groups"}, {"frequency_cm-1": 326, "symmetry": "B2", "area_percent_of_strongest": 13, "kinetic_energy_and_motion": "O 48%, V 45%; bends VO₄ groups"}, {"frequency_cm-1": 347, "symmetry": "A2", "area_percent_of_strongest": "<1", "kinetic_energy_and_motion": "O 91%"}, {"frequency_cm-1": 360, "symmetry": "B1", "area_percent_of_strongest": 3, "kinetic_energy_and_motion": "O 43%, Ga 32%, V 25%"}, {"frequency_cm-1": 373, "symmetry": "B2", "area_percent_of_strongest": "<1", "kinetic_energy_and_motion": "O 67%, V 28%; bends VO₄ groups"}, {"frequency_cm-1": 388, "symmetry": "A1", "area_percent_of_strongest": 26, "kinetic_energy_and_motion": "O 74%, V 26%; bends VO₄ groups"}, {"frequency_cm-1": 399, "symmetry": "B1", "area_percent_of_strongest": 5, "kinetic_energy_and_motion": "O 95%; stretches Ga–O"}, {"frequency_cm-1": 440, "symmetry": "A2", "area_percent_of_strongest": 3, "kinetic_energy_and_motion": "O 100%; bends VO₄ groups"}, {"frequency_cm-1": 449, "symmetry": "B2", "area_percent_of_strongest": 11, "kinetic_energy_and_motion": "O 89%; stretches Ga–O"}, {"frequency_cm-1": 453, "symmetry": "A1", "area_percent_of_strongest": 15, "kinetic_energy_and_motion": "O 99%; bends VO₄ groups"}, {"frequency_cm-1": 460, "symmetry": "B1", "area_percent_of_strongest": 3, "kinetic_energy_and_motion": "O 61%, V 30%"}, {"frequency_cm-1": 468, "symmetry": "A2", "area_percent_of_strongest": "<1", "kinetic_energy_and_motion": "O 96%; bends VO₄ groups"}, {"frequency_cm-1": 475, "symmetry": "B2", "area_percent_of_strongest": 12, "kinetic_energy_and_motion": "O 80%, V 20%; stretches V–O antisymmetrically"}, {"frequency_cm-1": 501, "symmetry": "A1", "area_percent_of_strongest": 32, "kinetic_energy_and_motion": "O 94%; bends VO₄ groups"}, {"frequency_cm-1": 529, "symmetry": "B2", "area_percent_of_strongest": 12, "kinetic_energy_and_motion": "O 93%; turns VO₄ groups"}, {"frequency_cm-1": 574, "symmetry": "B1", "area_percent_of_strongest": 2, "kinetic_energy_and_motion": "O 65%, V 31%; stretches V–O antisymmetrically"}, {"frequency_cm-1": 575, "symmetry": "A2", "area_percent_of_strongest": "<1", "kinetic_energy_and_motion": "O 97%; bends VO₄ groups"}, {"frequency_cm-1": 619, "symmetry": "A1", "area_percent_of_strongest": 17, "kinetic_energy_and_motion": "O 91%; stretches V–O antisymmetrically"}, {"frequency_cm-1": 655, "symmetry": "A2", "area_percent_of_strongest": 1, "kinetic_energy_and_motion": "O 87%; stretches V–O"}, {"frequency_cm-1": 676, "symmetry": "B2", "area_percent_of_strongest": 9, "kinetic_energy_and_motion": "O 92%; stretches V–O antisymmetrically"}, {"frequency_cm-1": 767, "symmetry": "A1", "area_percent_of_strongest": 100, "kinetic_energy_and_motion": "O 97%; stretches V–O symmetrically"}, {"frequency_cm-1": 798, "symmetry": "B1", "area_percent_of_strongest": 16, "kinetic_energy_and_motion": "O 68%, V 32%; stretches V–O antisymmetrically"}, {"frequency_cm-1": 887, "symmetry": "A2", "area_percent_of_strongest": 2, "kinetic_energy_and_motion": "O 90%; stretches V–O"}], "optical_modes_by_where_symmetry_allows_them": {"Raman": "8A2", "Raman and infrared": "7A1 + 9B1 + 9B2"}, "mean_electronic_permittivity": 6.23}, "structure": {"cell": {"a": 4.766, "b": 4.408, "c": 5.573}, "sites": [["Ga", "2a", 0, 0, 0], ["V", "2b", 0.5, 0, 0.3549], ["O", "4c", 0.1861, 0.2186, 0.2766], ["O", "4c", 0.3393, 0.7435, 0.5409]], "relaxed_in": "r²SCAN", "starting_structure": "a calculated one from the Alexandria database"}, "ground_state": {"method": "r²SCAN", "program": "dft", "energy_above_hull_meV_per_atom": 43, "magnetic_order": "none"}, "notes_on_the_results": {"notes": ["In the vibration at 767 cm⁻¹, with the largest move of an atom taken as 0.1 Å, the first-order changes of length include +0.06 to +0.11 Å for V–O (1.71 to 1.83 Å long, and changing most at 1.71) and −0.08 to −0.03 Å for Ga–O (1.95 to 2.02 Å long, and changing most at 1.95).", "For the three strongest lines, the sites with at least 15% of the kinetic energy are: O2 (66%) and O1 (31%) in the A1 line at 767 cm⁻¹; O1 (85%) in the A1 line at 501 cm⁻¹; V (43%), O1 (24%), O2 (16%) and Ga (16%) in the B2 line at 294 cm⁻¹. An element's sites are numbered in the structure's order.", "With a least direct gap of only 2.37 eV in r²SCAN, the Raman strengths are rough, and in our test a gap of 1.2 eV gave ZnO the wrong strongest line. They grow fast as a gap narrows, so any error in the gap shows in them, and a laser of 2.33 eV that is near the real gap, or above it, gives other strengths, by resonance.", "The remaining notes are on the crystal's structure and ground state.", "The crystal lies 43 meV per atom above another structure of this formula, one built by analogy with a form of InVO₄, in space group Cmcm."]}, "run_times": {"this_property": ["r²SCAN DFPT Γ-point phonons, permittivity and Born charges with their ground state (12 atoms, 120 k-points, further k-points of its own for the field's response): 42 s on 16 vCPUs (Intel Xeon).", "r²SCAN DFPT Raman tensors and χ⁽²⁾ with their ground state (12 atoms, 100 k-points, further k-points of its own for the field's response): 44 s on 16 vCPUs (Intel Xeon).", "Together these used 23 vCPU-minutes."]}}